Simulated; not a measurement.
{"formula": "SrIr2Ge2", "space_group": "I4/mmm", "property": "shifts of the vibrations at Γ with pressure", "method": {"name": "harmonic modes at Γ, from force constants by perturbation theory in r²SCAN, in cells with 2% less and more volume, with the shape and atoms relaxed", "program": "The DFT code, with our own scripts for the modes and their slopes", "known_error": "In our only test on a metal, Sb, the slope was nearly twice the measured one, while in 14 insulators without moments, half of 62 measured slopes, all under 10 cm⁻¹ per GPa, were met within 0.4."}, "notes": ["A Grüneisen parameter is −d ln ν/d ln V, and a slope is that times the frequency over the bulk modulus, both at zero pressure and 0 K.", "In our tests, two codes' Grüneisen parameters differed by up to 0.15 for lines above 170 cm⁻¹, and mostly by up to 0.4 for those from 90 to 150, and none under 90 was compared. For a line near 90 cm⁻¹ that pressure softens fast, they were −5.9 and −4.4.", "In our tests on 20 non-magnetic metals in r²SCAN, 1.5 times the k-points along each axis changed the highest line's Grüneisen parameter by 3% or less in 18, and by 10 and 14% in the other two.", "The k-points can move a metal's low modes far: in our tests a denser mesh raised one by half in one metal, and made a large imaginary one real in another.", "The values leave out spin–orbit coupling."], "caution": "Some of these results are doubtful; see the notes after them.", "structure": {"cell": {"a": 4.2, "c": 10.794}, "sites": [["Sr", "2a", 0, 0, 0], ["Ir", "4d", 0, 0.5, 0.25], ["Ge", "4e", 0, 0, 0.3687]], "relaxed_in": "r²SCAN", "starting_structure": "a calculated one from the Materials Project"}, "values": {"highest_mode_slope_cm-1_per_GPa": 3.7, "highest_mode_gruneisen_parameter": 1.48, "least_gruneisen_parameter_of_modes_from_50_cm-1": 0.94, "modes": [{"frequency_cm-1": 118, "symmetry": "B1g", "allowed_in": "Raman", "gruneisen_parameter": 1.3, "slope_cm-1_per_GPa": 1.6, "kinetic_energy_and_motion": "Ir 100%"}, {"frequency_cm-1": 121, "symmetry": "Eu", "allowed_in": "infrared", "gruneisen_parameter": 2.4, "slope_cm-1_per_GPa": 3.0, "kinetic_energy_and_motion": "Sr 83%, Ir 17%"}, {"frequency_cm-1": 123, "symmetry": "Eg", "allowed_in": "Raman", "gruneisen_parameter": 1.0, "slope_cm-1_per_GPa": 1.3, "kinetic_energy_and_motion": "Ir 67%, Ge 33%"}, {"frequency_cm-1": 135, "symmetry": "A2u", "allowed_in": "infrared", "gruneisen_parameter": 2.4, "slope_cm-1_per_GPa": 3.4, "kinetic_energy_and_motion": "Sr 86%"}, {"frequency_cm-1": 218, "symmetry": "A2u", "allowed_in": "infrared", "gruneisen_parameter": 1.07, "slope_cm-1_per_GPa": 2.4, "kinetic_energy_and_motion": "Ge 74%, Ir 26%; stretches Ir–Ge"}, {"frequency_cm-1": 232, "symmetry": "Eu", "allowed_in": "infrared", "gruneisen_parameter": 1.1, "slope_cm-1_per_GPa": 2.6, "kinetic_energy_and_motion": "Ge 76%, Ir 20%; stretches Ir–Ge"}, {"frequency_cm-1": 244, "symmetry": "Eg", "allowed_in": "Raman", "gruneisen_parameter": 0.94, "slope_cm-1_per_GPa": 2.4, "kinetic_energy_and_motion": "Ge 67%, Ir 33%; stretches Ir–Ge"}, {"frequency_cm-1": 245, "symmetry": "A1g", "allowed_in": "Raman", "gruneisen_parameter": 1.48, "slope_cm-1_per_GPa": 3.7, "kinetic_energy_and_motion": "Ge 100%"}], "bulk_modulus_GPa": 97, "percent_change_of_axes_for_1_percent_of_volume": {"a": 0.19, "c": 0.62}}, "ground_state": {"method": "r²SCAN", "program": "dft", "energy_above_hull_meV_per_atom": 0, "magnetic_order": "none"}, "notes_on_the_results": {"notes": ["If it's really a metal, free electrons largely hide the infrared lines.", "A separate calculation of its harmonic spectrum, by frozen waves, found no imaginary mode at its own wavevectors."]}, "run_times": {"this_property": ["r²SCAN relaxation in a fixed cell, 7 runs (5 atoms, 864 k-points): from 14 s (2 steps) to 20 s (3 steps) on 4 vCPUs (AMD EPYC), summing to 1.9 min.", "r²SCAN DFPT Γ-point phonons with their ground state, 3 runs (5 atoms, 864 k-points): 97 s to 1.8 min each on 16 vCPUs (AMD EPYC), summing to 5.1 min.", "Together these used 89 vCPU-minutes."]}}